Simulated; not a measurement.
{"formula": "BiGaTeO6", "space_group": "P312", "property": "lattice thermal conductivity", "of": {"temperature_K": 300}, "method": {"name": "the phonons' Boltzmann equation with three-phonon, four-phonon and isotope scattering, and wave-like tunnelling between branches, on forces from r²SCAN", "program": "The DFT code, phono3py 4.13 and FourPhonon 1.3, with our own scripts for the force constants", "known_error": "In our test of r²SCAN near 300 K on 44 crystals that are bonded in three dimensions, it lay typically 13% above single crystals' measured values and 50% above polycrystals', and one in ten was off by a factor of 2."}, "notes": ["The crystal is taken as perfectly ordered, and any mixing of its elements on one kind of site, as in a solid solution, would usually lower the conductivity, and greatly if their masses differ widely.", "The conductivity is a mean over directions, for the perfect lattice as it is at 0 K, whether or not that survives to this temperature.", "The force constants were fitted to the forces in 158 randomly displaced supercells, with Born charges found by perturbation theory with r²SCAN.", "The strongest bonds set the cubic forces' share, which says little of a loosely held atom.", "The carriers' medians are weighted by the heat that each mode carries, and that of the free path needn't be the product of the other two. These medians follow whichever modes still carry the heat, so more scattering can raise them.", "Branches are counted from the lowest at each wavevector.", "The phonons' mesh has 1,331 wavevectors, and a listed mode's share of the heat is that of all its equivalent wavevectors together. The modes nearest Γ also stand for the longer waves that the mesh misses, so their shares, and those of the lowest frequencies, depend on the mesh.", "Tunnelling between branches is in the conductivity, and is left out of the shares of the heat and of the medians.", "The grains' walls are taken to scatter every phonon. The values by axis within one grain have the bulk crystal's tunnelling.", "Wavevectors q are in the reciprocal axes of the conventional cell.", "The vibrations are calculated without spin–orbit coupling, which can shift them with such heavy atoms.", "The remaining notes are on the crystal's structure and ground state.", "With spin–orbit coupling a gap in r²SCAN is usually too narrow, so it needn't be nearer the real one than the gap without."], "values": {"conductivity_W_per_m_K": 5.6, "conductivity_by_axis_W_per_m_K": {"a": 6.0, "b": 6.0, "c": 4.7}, "isotopically_pure_conductivity_W_per_m_K": 5.6, "conductivity_in_100_nm_grains_W_per_m_K": 4.0, "conductivity_by_axis_within_one_100_nm_grain_W_per_m_K": {"a": 4.3, "b": 4.3, "c": 3.5}, "frequency_below_which_heat_is_carried_in_100_nm_grains_cm-1": {"50%": 80, "90%": 315}, "percent_of_heat_by_the_lowest_three_branches_in_100_nm_grains": 56, "lattice_thermal_diffusivity_mm2_per_s": 2.3, "isochoric_heat_capacity_MJ_per_m3_K": 2.44, "heat_carriers": {"median_free_path_nm": 23, "median_speed_km_per_s": 2.4, "median_lifetime_ps": 11, "percent_of_heat_capacity_that_carries_half_the_heat": 1.5}, "frequency_below_which_heat_is_carried_cm-1": {"50%": 64, "90%": 278}, "percent_of_heat_by_frequency_cm-1": {"0 to 50": 36, "50 to 100": 34, "100 to 150": 11, "150 to 200": 5, "200 to 250": 2, "250 to 300": 4, "300 to 350": 2, "350 to 400": 0, "400 to 450": 1, "over 450": 4}, "percent_of_heat_by_branch": {"1": 25, "2": 19, "3": 23, "4": 7, "5": 3, "6": 3, "7 to 27": 20}, "modes_that_carry_the_most_heat": [{"branch": 3, "at": "q = (1/11, 0, 0)", "equivalent_wavevectors": 6, "frequency_cm-1": 42, "speed_km_per_s": 5.9, "lifetime_ps": 30, "percent_of_heat": 6.0}, {"branch": 1, "at": "q = (1/11, 0, 1/11)", "equivalent_wavevectors": 12, "frequency_cm-1": 26, "speed_km_per_s": 3.2, "lifetime_ps": 60, "percent_of_heat": 5.7}, {"branch": 2, "at": "q = (1/11, 0, 1/11)", "equivalent_wavevectors": 12, "frequency_cm-1": 28, "speed_km_per_s": 3.4, "lifetime_ps": 37, "percent_of_heat": 4.0}, {"branch": 3, "at": "q = (1/11, 0, 1/11)", "equivalent_wavevectors": 12, "frequency_cm-1": 51, "speed_km_per_s": 5.4, "lifetime_ps": 13, "percent_of_heat": 3.5}, {"branch": 1, "at": "q = (1/11, 0, 0)", "equivalent_wavevectors": 6, "frequency_cm-1": 17, "speed_km_per_s": 2.4, "lifetime_ps": 90, "percent_of_heat": 3.0}, {"branch": 3, "at": "q = (0, 0, 1/11)", "equivalent_wavevectors": 2, "frequency_cm-1": 30, "speed_km_per_s": 4.9, "lifetime_ps": 50, "percent_of_heat": 2.2}, {"branch": 2, "at": "q = (1/11, 0, 0)", "equivalent_wavevectors": 6, "frequency_cm-1": 25, "speed_km_per_s": 3.5, "lifetime_ps": 28, "percent_of_heat": 1.9}, {"branch": 3, "at": "q = (1/11, 1/11, 0)", "equivalent_wavevectors": 6, "frequency_cm-1": 69, "speed_km_per_s": 5.1, "lifetime_ps": 14, "percent_of_heat": 1.5}], "heat_capacity_weighted_anharmonic_linewidth_percent_of_frequency": 1.6, "cubic_forces_at_classical_thermal_displacements_percent_of_harmonic": 13, "four_phonon_percent_of_heat_carrying_phonons_scattering": 8, "tunnelling_percent_of_conductivity": 4}, "structure": {"cell": {"a": 5.163, "c": 5.01}, "sites": [["Bi", "1a", 0, 0, 0], ["Ga", "1d", "1/3", "2/3", 0.5], ["Te", "1f", "2/3", "1/3", 0.5], ["O", "6l", 0.3741, 0.0073, 0.2854]], "relaxed_in": "r²SCAN", "starting_structure": "a calculated one from the Open Quantum Materials Database"}, "ground_state": {"method": "r²SCAN", "program": "dft", "energy_above_hull_meV_per_atom": 0, "magnetic_order": "none"}, "notes_on_the_results": {"notes": ["The conductivity would be 9% higher without four-phonon scattering, and 1% lower in the relaxation-time approximation.", "Our own correction for the longest sound waves, which phono3py's mesh samples poorly, gives 11% of the conductivity.", "Tunnelling isn't calculated again for the mean values without four-phonon scattering, with one isotope of each element and in grains, but is held at 0.25 W/(m K).", "By the fitted force constants, the lowest optical mode at Γ is 103 cm⁻¹, moving the atoms mostly perpendicular to c, with 58% of its kinetic energy on Bi, 16% on Te, 15% on O and 10% on Ga; and the lowest mode of the waves that double the cell, at L, is 49 cm⁻¹, moving the atoms mostly perpendicular to c, with 62% of its kinetic energy on Bi, 16% on Te, 12% on O and 10% on Ga.", "A separate calculation of its harmonic spectrum, by frozen waves, found no imaginary mode at its own wavevectors.", "The remaining notes are on the crystal's structure and ground state.", "Without spin–orbit coupling, a wide gap in r²SCAN of an oxide of Bi is typically within about 10% of the measured edge of absorption."]}, "run_times": {"this_property": ["Drawing of randomly displaced supercells: 2 s on 4 vCPUs (AMD EPYC).", "r²SCAN single point, 148 runs: from 9 s (27 atoms, 12 k-points) to 28 s (45 atoms, 2×2×2 k-mesh) on 4 vCPUs (AMD EPYC), summing to 42 min.", "r²SCAN single point, 14 runs (45 atoms, 12 k-points): 8 to 17 s each on 16 vCPUs (AMD EPYC), summing to 2.6 min.", "r²SCAN DFPT permittivity and Born charges with their ground state (9 atoms, 96 k-points, further k-points of its own for the field's response): 29 s on 4 vCPUs (AMD EPYC).", "phono3py and FourPhonon, phonon Boltzmann transport with three-phonon scattering and randomly sampled four-phonon processes, after a fit of force constants to given forces (9 atoms, 1,331 three-phonon q-points): 13 min on 16 vCPUs (AMD EPYC).", "Together these used 6.9 vCPU-hours."]}}